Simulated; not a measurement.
{"subject": "Diffusion of one S adatom on monolayer 1T-HfSe₂", "series": ["Adatoms on monolayer 1T-HfSe₂, in which the adatom changes", "S adatoms on free-standing monolayers, in which the monolayer changes"], "substrate": "The cell has Hf₁₆Se₃₂ and one adatom, in 15.02 × 15.02 Å at 60°, and is 18.6 Å high. The sheet is free-standing, with no atom held, and its unstrained r²SCAN+rVV10 lattice constant is 3.755 Å. The clean slab was relaxed in each semilocal method, also from one random shake, which found nothing lower by over 0.02 eV.", "method": {"r²SCAN+rVV10": "Plane-wave PAW in the DFT code, with a cutoff of 450 eV (the middle of a smooth one), 2 × 2 k-points centred on Γ, Gaussian smearing of 0.01 eV extrapolated to zero, and a dipole correction. Spin is collinear, with a free moment. Each site and saddle is converged to 0.03 eV/Å on DFT's own forces, and each saddle's DFT curvature along its path is negative or nearly zero, unless a doubt says otherwise. Forces had an SCF tolerance of 1e-6 eV an atom, which is looser than the default. Each energy had the default, and the program's search for lower electronic states.", "rev-vdW-DF2": "Converged in the same way at its own lattice constant (-0.1%), with a cutoff of 420 eV. Its points began at r²SCAN+rVV10's, and it had no search of its own for other sites or paths.", "PBEsol": "Converged in the same way at its own lattice constant (-1.2%), with a cutoff of 420 eV. Its points began at r²SCAN+rVV10's, and it had no search of its own for other sites or paths.", "HSE06+D3(BJ)": "Single points on r²SCAN+rVV10's structures, at 420 eV, with the search for lower electronic states. D3 has its published weights, under which its coefficients can jump along a path, so the barriers are HSE06's without it. Only each route's highest saddle was repeated.", "search": "The learned potential PET-MAD-S v1.6.0 and then PET-OMat-S v1.0.0, corrected to this case's 18 r²SCAN+rVV10 points, proposed the structures. From 8 unlike places it found 3 sites and traced 5 paths between sites. Exchange with the surface's atoms isn't covered. Every energy here is DFT's, but which sites a saddle joins, and the stability of each point in other directions, rest on that corrected potential.", "left_out": "The energies have no zero-point or thermal part, and no spin–orbit coupling. The cell is neutral, and the surface has no defects but those named."}, "known_errors": ["Against 87 measured barriers on flat faces, mostly of metals, r²SCAN+rVV10's median error is 26% (0.08 eV), more often too high than too low, which misses our mark of 20%. Between cases that share an adatom or a substrate and differ by over 0.1 eV, it has the right order in 169 of 186 pairs, with a mean error of 47% of the mean difference. The measurements have errors too, and those of different laboratories sometimes differ severalfold. Only 9 of them aren't on metals (Ge(001), Si(001), TiO2(110), graphene), and there the median error is 31% (0.09 eV), or 26% in PBEsol.", "Against 26 measured adsorption energies of metal atoms, nearly all on metals, r²SCAN+rVV10's median error is 26% (0.53 eV; always guessing the measured median gives 15%), and it binds too strongly in 21. That misses our mark of 10%.", "A harder search from other starts, begun on another potential, was made for 10 random cases of this sort. It changed 1 of 8 barriers by over 0.03 eV (+0.03 eV), and 1 more had a value in only one of the searches. Rearranged structures are only met by chance, and it met one over 0.1 eV below the usual search's lowest in none of those cases. In one its lowest site was 0.4 eV (15%) higher.", "In 5 random cases on sheets, a wider cell changed barriers by a mean of 0.01 eV (2% of their mean size) and at most 0.02 eV, and adsorption energies by a mean of 0.03 eV (1% of their mean size) and at most 0.08 eV. In 1 case the larger cell gave no barrier."], "meanings": "An adsorption energy is from the clean slab and the free atom, and is negative where the atom binds. A barrier for hopping is the highest saddle on the lowest route that was found from the adatom's lowest site to a copy of it, less that site's energy. A structure counts as rearranged, and not as a site, if an atom of the slab has left its place, or if the adatom lies over 2 Å below where it would touch the slab from above (by covalent radii).", "energies_eV": {"barrier for hopping, in the easiest direction": {"r²SCAN+rVV10": 0.53, "rev-vdW-DF2": 0.492, "PBEsol": 0.487, "HSE06": 0.586}, "adsorption energy": {"r²SCAN+rVV10": -2.193, "rev-vdW-DF2": -2.438, "PBEsol": -2.792, "HSE06+D3(BJ)": -2.376}}, "agreement_between_methods": ["The barrier for hopping spans 0.099 eV among these 4 methods, or 19% of their mean size.", "The adsorption energy spans 0.599 eV among these 4 methods, or 24% of their mean size.", "They agree on the sign of each energy that more than one of them gives."], "rates_per_second": {"about": "At 25, 100, 250 and 400 °C, for crossing one copy of that saddle from the site that its barrier counts from, by transition-state theory with no tunnelling or recrossing. Every method takes r²SCAN+rVV10's prefactors, which treat the adatom alone, on a held slab, as a quantum harmonic oscillator. The prefactors haven't been checked against measurements, and an error of 0.1 eV in a barrier changes a rate 49-fold at 25 °C and 5.6-fold at 400 °C.", "hopping, in the easiest direction": {"prefactor": "1.2e13, 1.2e13, 1.2e13, 1.2e13 (from vibrations of 6.4, 7.9 and 10.5 THz at the site, and 4.3 and 10.7 THz across the saddle)", "r²SCAN+rVV10": "1.4e4, 8.4e5, 9.2e7, 1.3e9", "rev-vdW-DF2": "6.0e4, 2.7e6, 2.1e8, 2.4e9", "PBEsol": "7.3e4, 3.2e6, 2.4e8, 2.6e9", "HSE06": "1.5e3, 1.5e5, 2.7e7, 4.8e8", "fastest_over_slowest": "47, 22, 9, 5.5"}}, "routes_in_r²SCAN+rVV10": {"barrier for hopping, in the easiest direction": "Routes of this height span the whole plane. On the corrected potential one of them has 4 moves, of 0.8, 1.5, 0.8 and 1.5 Å, and advances by (-3.8, 0.0) Å."}, "sites_and_saddles_in_r²SCAN+rVV10": {"lowest site": {"nearest_neighbours_A": "1 Se at 2.23, 1 Hf at 2.57, 1 Hf at 2.60", "height_over_the_clean_slab's_outermost_atom_A": 0.51, "most_displaced_atom_of_the_slab": "Se, by 1.26 Å, with its neighbours 1 S at 2.23, 1 Hf at 2.70, 1 Hf at 2.74 Å", "adatom's_Bader_charge_e": -0.71, "adatom's_Hirshfeld_moment_muB": 0.0, "highest_filled_and_lowest_empty_level_at_the_sampled_k_points_from_the_vacuum_eV": {"r²SCAN+rVV10": [-5.91, -4.93], "HSE06+D3(BJ)": [-6.12, -4.76]}, "atoms_around_the_adatom_A": "S 0.00 0.00 0.00; Se -1.04 1.97 0.12; Hf 1.59 -0.14 -2.01; Hf -2.09 0.07 -1.55; Se 1.58 -2.40 -0.54; Se -2.30 -2.36 -0.42; Se 3.41 1.05 -0.49; Se -0.46 -1.02 -3.44; Hf -0.40 -3.31 -2.09; Hf -0.44 3.41 -2.08"}, "saddle of the hop": {"energy_over_the_lowest_site_eV": 0.53, "place": "1.1 Å from the site above Hf", "nearest_neighbours_A": "1 Hf at 2.36", "height_over_the_clean_slab's_outermost_atom_A": 0.95, "most_displaced_atom_of_the_slab": "Se, by 0.48 Å", "adatom's_Bader_charge_e": -0.45, "adatom's_Hirshfeld_moment_muB": 0.0, "highest_filled_and_lowest_empty_level_at_the_sampled_k_points_from_the_vacuum_eV": {"r²SCAN+rVV10": [-5.89, -4.94], "HSE06+D3(BJ)": [-6.1, -4.78]}, "adatom's_rough_share_of_the_motion_along_the_path": 0.65, "atoms_around_the_adatom_A": "S 0.00 0.00 0.00; Hf 0.90 0.52 -2.12; Se 1.06 -2.05 -0.75; Se -1.24 1.95 -0.75; Se -2.87 -1.66 -0.91; Se 2.95 1.70 -0.86; Hf -2.89 0.53 -2.45; Hf -0.99 -2.77 -2.45; Se -0.88 -0.51 -3.82"}}, "clean_surface": {"band_edges_on_a_Γ_centred_3x3_mesh_from_the_vacuum_eV": {"r²SCAN+rVV10": [-5.9, -4.94], "HSE06+D3(BJ)": [-6.1, -4.78]}, "the_same_at_the_k_points_of_the_adatom's_runs,_which_can_miss_the_edges": {"r²SCAN+rVV10": [-5.9, -4.95], "HSE06+D3(BJ)": [-6.1, -4.78]}}, "free_atom": {"moment_muB": {"r²SCAN+rVV10": 2.0, "rev-vdW-DF2": 2.0, "PBEsol": 2.0, "HSE06+D3(BJ)": 2.0}}, "run_times": ["r²SCAN+rVV10 scan of a sheet's lattice constant in the DFT code (3 atoms): 20 s on 8 vCPUs (AMD EPYC).", "r²SCAN+rVV10 relaxation of a clean slab (48 atoms): 264 s on 16 vCPUs (AMD EPYC).", "search for sites and paths on the learned potential PET-MAD-S v1.6.0 (49 atoms): 165 s on 8 vCPUs (AMD EPYC).", "r²SCAN+rVV10 single points that steer the search in the DFT code, 5 runs (49 atoms): 13 to 21 s each on one H100.", "search for sites and paths on the learned potential PET-OMat-S v1.0.0, corrected to the DFT points so far, 3 runs (49 atoms): 79 to 121 s each on 8 vCPUs (AMD EPYC, Intel Xeon).", "r²SCAN+rVV10 points that settle a minimum, and its search for lower states, in the DFT code (49 atoms): 35 s on one H100.", "r²SCAN+rVV10 points that settle a saddle, and its search for lower states, in the DFT code, 2 runs (49 atoms): 41 to 43 s each on one H100.", "r²SCAN+rVV10 single point of a clean slab, with the search for lower states, in the DFT code (48 atoms): 236 s on 16 vCPUs (AMD EPYC).", "r²SCAN+rVV10 states of a free atom in the DFT code (1 atoms): 236 s on 8 vCPUs (AMD EPYC).", "r²SCAN+rVV10 single point of a clean slab, for its band edges, in the DFT code (48 atoms): 9 s on one H200.", "r²SCAN+rVV10 single points for the adatom's vibrations in the DFT code, 2 runs (49 atoms): 23 to 31 s each on one H100.", "rev-vdW-DF2 scan of a sheet's lattice constant in the DFT code (3 atoms): 25 s on 8 vCPUs (AMD EPYC).", "rev-vdW-DF2 relaxation of a clean slab, 2 runs (48 atoms): 17 to 152 s each on 16 vCPUs (AMD EPYC).", "rev-vdW-DF2 single point of a clean slab, with the search for lower states, in the DFT code (48 atoms): 123 s on 16 vCPUs (AMD EPYC).", "rev-vdW-DF2 states of a free atom in the DFT code (1 atoms): 130 s on 8 vCPUs (AMD EPYC).", "rev-vdW-DF2 points that settle a minimum, and its search for lower states, in the DFT code (49 atoms): 41 s on one H100.", "rev-vdW-DF2 points that settle a saddle, and its search for lower states, in the DFT code, 2 runs (49 atoms): 32 to 38 s each on one H100.", "PBEsol scan of a sheet's lattice constant in the DFT code (3 atoms): 18 s on 8 vCPUs (AMD EPYC).", "PBEsol relaxation of a clean slab, 2 runs (48 atoms): 10 to 121 s each on 16 vCPUs (AMD EPYC).", "PBEsol single point of a clean slab, with the search for lower states, in the DFT code (48 atoms): 105 s on 16 vCPUs (AMD EPYC).", "PBEsol states of a free atom in the DFT code (1 atoms): 37 s on 8 vCPUs (AMD EPYC).", "PBEsol points that settle a minimum, and its search for lower states, in the DFT code (49 atoms): 24 s on one H100.", "PBEsol points that settle a saddle, and its search for lower states, in the DFT code, 2 runs (49 atoms): 38 to 44 s each on one H100.", "HSE06+D3(BJ) single point of a clean slab, with the search for lower states, in the DFT code (48 atoms): 45 s on one H200.", "HSE06+D3(BJ) states of a free atom in the DFT code (1 atoms): 141 s on 8 vCPUs (AMD EPYC 9755).", "HSE06+D3(BJ) single point of a clean slab, for its band edges, in the DFT code (48 atoms): 15 s on one H200.", "HSE06+D3(BJ) single points, with the search for lower states, in the DFT code (49 atoms): 61 s on one H100."]}